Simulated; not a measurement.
{"formula": "Sr3Pt4Al4", "space_group": "Cmcm", "property": "electric field gradients and quadrupole couplings", "method": {"name": "r²SCAN", "program": "dft", "known_error": "These runs use's own PAW data, which differ from the ground state's."}, "notes": ["The gradients are for atoms at rest. Vzz is the tensor's principal value of largest size. A coupling is the size of eQVzz/h, for the isotope's tabulated quadrupole moment Q (Stone, IAEA, INDC(NDS)-0833, 2021). A site's number counts its element's sites in the structure's order.", "Spin–orbit coupling is left out, which can move the gradients at and beside Pt. In our tests it moved some heavy elements' by next to nothing, and Bi's in Bi₂Se₃ by over half."], "caution": "Some of these results are doubtful; see the notes after them.", "values": {"sites": {"Sr1": {"Vzz_1e21_V_per_m2": -9.44, "asymmetry": 0.26, "isotope": "87Sr", "quadrupole_coupling_size_MHz": 69.6, "highest_NQR_line_MHz": 11.5}, "Sr2": {"Vzz_1e21_V_per_m2": 5.43, "asymmetry": 0.32, "isotope": "87Sr", "quadrupole_coupling_size_MHz": 40.0, "highest_NQR_line_MHz": 6.61}, "Pt1": {"Vzz_1e21_V_per_m2": -11.7, "asymmetry": 0.16, "Vzz_axis": "at 21° to its shortest bond (to Al)"}, "Pt2": {"Vzz_1e21_V_per_m2": -19.0, "asymmetry": 0.29, "Vzz_axis": "towards a neighbouring Al"}, "Al1": {"Vzz_1e21_V_per_m2": -0.56, "asymmetry": 0.39, "isotope": "27Al", "quadrupole_coupling_size_MHz": 1.99, "highest_NQR_line_MHz": 0.58}, "Al2": {"Vzz_1e21_V_per_m2": 0.82, "asymmetry": 0.96, "isotope": "27Al", "quadrupole_coupling_size_MHz": 2.89, "highest_NQR_line_MHz": 0.769}}}, "structure": {"cell": {"a": 10.889, "b": 7.947, "c": 11.34}, "sites": [["Sr", "4c", 0, 0.0546, 0.25], ["Sr", "8e", 0.2198, 0, 0], ["Pt", "8f", 0, 0.2681, 0.5693], ["Pt", "8g", 0.1832, 0.3712, 0.25], ["Al", "8f", 0, 0.4222, 0.1197], ["Al", "8g", 0.1365, 0.6804, 0.25]], "relaxed_in": "r²SCAN", "starting_structure": "a guess, made by putting other elements into another crystal's structure, and relaxing or resizing it with learned potentials"}, "ground_state": {"method": "r²SCAN", "program": "dft", "energy_above_hull_meV_per_atom": 21, "magnetic_order": "none"}, "notes_on_the_results": {"notes": ["By Löwdin's projections in the DFT code, Pt1's d orbitals hold 9.13 electrons, and dxy + dx²−y² − (dxz + dyz)/2 − dz² is +0.07, with z along the axis of Vzz; Pt2's d orbitals hold 9.13 electrons, and dxy + dx²−y² − (dxz + dyz)/2 − dz² is +0.10, with z along the axis of Vzz. These counts move charge from anions to cations, so they compare only between sites with like neighbours, and to about 0.03 electron. A positive imbalance makes Vzz more positive, but uneven p orbitals, which aren't counted, often outweigh it.", "The gradient at Pt1 and Pt2 is what is left of large parts that cancel.", "At Sr1, Sr2, Al1 and Al2, a coarser mesh of k-points may change the gradient by up to a quarter, or by 0.04 × 10²¹ V/m² where it is small.", "We haven't compared a gradient at Pt1 and Pt2 with measurement, so the known error doesn't cover it.", "Where the asymmetry is near 1, Vzz's sign and axis say little."]}, "run_times": {"this_property": ["r²SCAN single point with electric field gradients (22 atoms, 384 k-points): 1.9 min on 4 vCPUs (Intel Xeon).", "r²SCAN single point with electric field gradients on a coarser k-mesh as a check (22 atoms, 240 k-points): 85 s on 4 vCPUs (Intel Xeon).", "r²SCAN single point (22 atoms, 240 k-points): 52 s on 16 vCPUs (Intel Xeon).", "Together these used 27 vCPU-minutes."]}}